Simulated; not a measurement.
{"formula": "Sr4Th3UN8", "space_group": "R-3m", "property": "electric field gradients and quadrupole couplings", "method": {"name": "r²SCAN", "program": "dft", "known_error": "In our tests on 74 crystals, none a known magnet or with a U, 83 quadrupole couplings lay typically 10% from the measured ones, but small ones can be far off, and in four salts with nearly degenerate d orbitals Fe's Mössbauer splittings were mostly 1.6 to 3 times too large."}, "notes": ["The gradients are for atoms at rest. Vzz is the tensor's principal value of largest size. A coupling is the size of eQVzz/h, for the isotope's tabulated quadrupole moment Q (Stone, IAEA, INDC(NDS)-0833, 2021). A site's number counts its element's sites in the structure's order.", "Spin–orbit coupling is left out, which can move the gradients at and beside Th and U. In our tests it moved some heavy elements' by next to nothing, and Bi's in Bi₂Se₃ by over half.", "We haven't compared a gradient at Th with measurement, so the known error doesn't cover it.", "The gradients are those of the magnetic state, whose order, uneven filling of the orbitals or slight distortion can give a site a gradient or an asymmetry that the structure's symmetry forbids. Where it makes a site's atoms differ, the largest is given. An NQR line leaves out the hyperfine field of that order, which would split it.", "The remaining notes are on the crystal's structure and ground state.", "A partly filled 5f shell has several states in r²SCAN, and a calculation can end in one that is up to 0.1 eV per atom above the lowest, with another gap and another ranking of the magnetic orders. In our tests, r²SCAN's volumes for metals with moments on uranium ran from 4% too small to 7% too large. In our tests against measurement, r²SCAN bound U₂N₃ too strongly, by 0.12 to 0.15 eV per atom, though it had UN's formation energy right.", "r²SCAN can give a metal moments that are too large, or that the real one lacks, and can choose the wrong order."], "caution": "Some of these results are doubtful; see the notes after them.", "structure": {"cell": {"a": 7.365, "c": 18.104}, "sites": [["Sr", "3a", 0, 0, 0], ["Sr", "9e", 0.5, 0, 0], ["Th", "9d", 0.5, 0, 0.5], ["U", "3b", 0, 0, 0.5], ["N", "6c", 0, 0, 0.2358], ["N", "18h", 0.1576, 0.8424, 0.5678]], "relaxed_in": "r²SCAN", "starting_structure": "a calculated one from the Alexandria database"}, "values": {"sites": {"Sr1": {"Vzz_1e21_V_per_m2": -3.31, "asymmetry": 0.0, "isotope": "87Sr", "quadrupole_coupling_size_MHz": 24.4, "highest_NQR_line_MHz": 4.07}, "Sr2": {"Vzz_1e21_V_per_m2": -6.5, "asymmetry": 0.39, "isotope": "87Sr", "quadrupole_coupling_size_MHz": 47.9, "highest_NQR_line_MHz": 7.89}, "Th": {"Vzz_1e21_V_per_m2": 46.9, "asymmetry": 0.19, "isotope": "229Th", "quadrupole_coupling_size_MHz": 3528, "highest_NQR_line_MHz": 1050}, "U": {"Vzz_1e21_V_per_m2": null}, "N1": {"Vzz_1e21_V_per_m2": 1.5, "asymmetry": 0.0, "Vzz_axis": "along c", "isotope": "14N", "quadrupole_coupling_size_MHz": 0.741, "highest_NQR_line_MHz": 0.556}, "N2": {"Vzz_1e21_V_per_m2": 1.34, "asymmetry": 0.4, "Vzz_axis": "at 29° to its shortest bond (to U)", "isotope": "14N", "quadrupole_coupling_size_MHz": 0.664, "highest_NQR_line_MHz": 0.565}}}, "ground_state": {"method": "r²SCAN", "program": "dft", "energy_above_hull_meV_per_atom": 9, "magnetic_order": "ferromagnetic", "kind_of_order_is_decided_in_this_method": false}, "notes_on_the_results": {"notes": ["In 10²¹ V/m², Vzz comes out as +32.0 (asymmetry 0.00) at U. That isn't given as a value, since the f shell may be partly filled, and this calculation can't be relied on for which of its orbitals are filled.", "By Löwdin's projections, N1's p orbital along the axis of Vzz holds 1.35 electrons, and the two across it 1.40 each on average; N2's p orbital along the axis of Vzz holds 1.34 electrons, and the two across it 1.38 each on average. These counts move charge from anions to cations, so they compare only between sites with like neighbours, and to about 0.03 electron. In our tests an imbalance of under 0.2 electron followed the gradient poorly.", "At Sr1, Sr2 and Th, a coarser mesh of k-points may change the gradient by up to a quarter, or by 0.04 × 10²¹ V/m² where it is small.", "The remaining notes are on the crystal's structure and ground state.", "The ground state's moments on uranium are the spins alone, without the orbital moments that spin–orbit coupling brings. The real moments on uranium, and their order, may be quite different, and in many such metals they vanish.", "The magnetic order is undecided, since the lowest states are too close to rank with confidence.", "The ground state's Fermi level lies about 0.6 eV above a gap of about 0.4 eV, with 1 electron between them for every 16 atoms. DFT can miss strong correlation in the 5f bands of uranium, so the real states at the Fermi level may be quite different."]}, "run_times": {"this_property": ["r²SCAN single point with electric field gradients, 2 runs (16 atoms, spin-polarised): 17 s (7×7×7 k-mesh) and 21 s (9×9×9 k-mesh) on 16 vCPUs (AMD EPYC).", "r²SCAN single point (16 atoms, 1,024 k-points, spin-polarised): 61 s on 16 vCPUs (Intel Xeon).", "Together these used 26 vCPU-minutes."]}}